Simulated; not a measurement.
{"formula": "Fr2AcAgCl6", "space_group": "Fm-3m", "property": "relaxed structure and formation energy", "method": {"name": "r²SCAN+rVV10", "program": "dft", "known_error": "On compounds with a large volume per atom in our tests, it missed measured formation enthalpies by 0.06 eV per atom and volumes by 1.7% on average."}, "notes": ["A learned potential took the relaxation's first steps, and DFT finished it. No distortion of lower symmetry was looked for, except any that an order of spins or orbitals brings, so the crystal may be unstable against one.", "The values with spin–orbit coupling rest on a further run, with no atom moved. All the others leave it out.", "The hull is built from a list of measured and predicted phases of these elements, in the same method. Most of those were relaxed by a learned potential and then loosely by DFT, which in a few left the potential's cell as it was.", "Our list of phases has no other structure of this formula, so none was compared.", "Nearly all the compounds of Fr from which the hull is built are copies of like elements' compounds, so a missing competing phase is likelier than usual.", "r²SCAN+rVV10 puts Cu's and Ag's filled d levels too high, so such a compound's gap is typically 1 to 2 eV too narrow, and can close."], "values": {"formation_energy_eV_per_atom": -2.203, "energy_above_hull_meV_per_atom": 40, "band_gap_eV": 3.77, "gap_is_direct": false, "least_direct_gap_eV": 4.26, "density_g_per_cm3": 4.86, "volume_Å3_per_atom": 33.95, "magnetic_order": "none", "formation_energy_with_spin_orbit_eV_per_atom": -2.2, "band_gap_with_spin_orbit_eV": 3.67, "least_direct_gap_with_spin_orbit_eV": 4.22, "dimensions_of_bonding": 3, "is_polar": false, "nearest_neighbours_Å": {"Ag–Cl": 2.7, "Ac–Cl": 2.84, "Fr–Cl": 3.92}, "neighbours": {"Fr": "12 Cl at 3.92 Å [FrCl₁₂ cuboctahedron]", "Ag": "6 Cl at 2.70 Å [AgCl₆ octahedron]", "Ac": "6 Cl at 2.84 Å [AcCl₆ octahedron]", "Cl": "1 Ag at 2.70 Å, 1 Ac at 2.84 Å and 4 Fr at 3.92 Å"}, "lowest_mixture_of_other_formulas": [{"formula": "Fr2AcCl5", "space_group": "Pnma", "share_of_atoms": 0.8, "formation_energy_eV_per_atom": -2.635, "structure_is_by_analogy": true}, {"formula": "AgCl", "space_group": "Fm-3m", "share_of_atoms": 0.2, "formation_energy_eV_per_atom": -0.673, "structure_is_from": "the Materials Project"}], "energy_above_that_mixture_meV_per_atom": 40}, "structure": {"cell": {"a": 11.074}, "sites": [["Fr", "8c", 0.25, 0.25, 0.25], ["Ag", "4a", 0, 0, 0], ["Ac", "4b", 0.5, 0.5, 0.5], ["Cl", "24e", 0.2435, 0, 0]], "relaxed_in": "r²SCAN+rVV10", "before_relaxation": {"source": "a guess, made by putting other elements into another crystal's structure, with its cell estimated from like compounds, by learned potentials and a fit to DFT's volumes", "space_group": "Fm-3m", "cell": {"a": 11.198}, "sites": [["Fr", "8c", 0.25, 0.25, 0.25], ["Ag", "4a", 0, 0, 0], ["Ac", "4b", 0.5, 0.5, 0.5], ["Cl", "24e", 0.2435, 0, 0]]}}, "notes_on_the_results": {"notes": ["Through its 6 Cl, Ag shares corners with 6 Ac. Through its 6 Cl, Ac shares corners with 6 Ag. That count leaves out Fr.", "The formation energy is relative to bcc Fr (a calculated form, as the solid has never been made), fcc Ag, fcc Ac and Cl₂ molecules.", "The relaxed crystal is itself among the listed phases, one built by analogy with a form of Cs₂AgNdCl₆.", "Francium and actinium have no stable isotopes, so this crystal is radioactive.", "No moments survive from a start with parallel spins.", "The band gap is indirect, from L to Γ. The least direct gap lies at a point near k = (0.11, 0, 0). Here k is in the reciprocal axes of the conventional cell."]}, "run_times": {"relaxation_and_ground_state": ["The learned potential PET-MAD, first guess at the structure, which DFT may not use (10 atoms): 11 s on 4 vCPUs (AMD EPYC).", "r²SCAN+rVV10 single point, 3 runs (10 atoms): from 28 s (5×5×5 k-mesh) to 46 s (3×3×3 k-mesh, spin-polarised) on 4 vCPUs (Intel Xeon), summing to 1.7 min.", "r²SCAN+rVV10 relaxation (10 atoms, 3×3×3 k-mesh, 5 steps): 89 s on 4 vCPUs (Intel Xeon).", "r²SCAN+rVV10 single point with band energies, 3 runs (10 atoms, 3×3×3 k-mesh): from 25 s (bands at 5 k-points) to 32 s (bands at 21 k-points) on 4 vCPUs (Intel Xeon), summing to 82 s.", "r²SCAN+rVV10+SOC single point with band energies (10 atoms, 16 k-points, bands at 8 k-points): 29 s on 16 vCPUs (Intel Xeon).", "Together these used 27 vCPU-minutes."]}}